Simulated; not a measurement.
{"formula": "Sr3Pt3Ge", "space_group": "C2/m", "property": "relaxed structure and formation energy", "method": {"name": "r²SCAN", "program": "our DFT code", "known_error": "On alloys and other crystals with few anions or none in our tests, it missed measured formation enthalpies by 0.05 eV per atom and volumes by 1.5% on average. Its competing phases and elements may have used any of our builds. Put on one zero, their energies agreed within 0.13 meV per atom in nine of ten, but about one magnetic run in fifty ended in another state."}, "notes": ["A learned potential took the relaxation's first steps, and DFT finished it. No distortion of lower symmetry was looked for, except any that an order of spins or orbitals brings, so the crystal may be unstable against one.", "The values with spin–orbit coupling rest on a further run, with no atom moved. All the others leave it out. In our tests on six compounds, our DFT code and VASP differed by 0.01 eV per atom on average in the coupling's effect on the formation energy.", "The hull is built from a list of measured and predicted phases of these elements, in the same method. Most of those were relaxed by a learned potential and then loosely by DFT, which in a few left the potential's cell as it was.", "In our tests the cohesive energies of 22 transition metals missed by 0.4 eV per atom on average, and a compound carries its elements' errors in proportion.", "The states at the Fermi level are averaged over about 0.1 eV.", "A label such as Sr1 counts that element's sites, in the structure's order.", "The formation energy is relative to fcc Sr (ferromagnetic in r²SCAN, unlike the real metal; the moments lower that metal by about 8 meV per Sr atom), fcc Pt and diamond Ge.", "Our list of phases has no other structure of this formula, so none was compared."], "structure": {"cell": {"a": 11.029, "b": 4.452, "c": 15.228, "beta": 110.8}, "sites": [["Sr", "4i", 0.0243, 0, 0.3833], ["Sr", "4i", 0.1016, 0, 0.9245], ["Sr", "4i", 0.253, 0, 0.2274], ["Pt", "4i", 0.3455, 0, 0.457], ["Pt", "4i", 0.3911, 0, 0.9204], ["Pt", "4i", 0.4325, 0, 0.7549], ["Ge", "4i", 0.2598, 0, 0.596]], "relaxed_in": "r²SCAN", "before_relaxation": {"source": "a calculated one from the Alexandria database", "space_group": "C2/m", "cell": {"a": 11.11, "b": 4.467, "c": 15.351, "beta": 110.79}, "sites": [["Sr", "4i", 0.0241, 0, 0.3821], ["Sr", "4i", 0.1018, 0, 0.9246], ["Sr", "4i", 0.2527, 0, 0.2268], ["Pt", "4i", 0.351, 0, 0.4578], ["Pt", "4i", 0.3905, 0, 0.9203], ["Pt", "4i", 0.4324, 0, 0.7543], ["Ge", "4i", 0.2596, 0, 0.5944]]}}, "values": {"formation_energy_eV_per_atom": -0.874, "energy_above_hull_meV_per_atom": 68, "cohesive_energy_eV_per_atom": 4.63, "band_gap_eV": 0.0, "states_at_fermi_level_per_eV_per_atom": 0.38, "unenhanced_sommerfeld_coefficient_mJ_per_K2_per_mol_of_atoms": 0.9, "density_g_per_cm3": 8.75, "volume_Å3_per_atom": 24.97, "magnetic_order": "none", "formation_energy_with_spin_orbit_eV_per_atom": -0.835, "band_gap_with_spin_orbit_eV": 0.0, "states_at_fermi_level_with_spin_orbit_per_eV_per_atom": 0.41, "dimensions_of_bonding": 3, "is_polar": false, "nearest_neighbours_Å": {"Pt–Ge": 2.49, "Pt–Pt": 2.72, "Sr–Pt": 3.1, "Sr–Ge": 3.19}, "neighbours": {"Sr1": "4 Ge (2 at 3.19, 1 at 3.26 and 1 at 3.36 Å), 7 Pt at 3.21 to 3.42 Å and 3 Sr (1 at 3.78 and 2 at 3.81 Å)", "Sr2": "7 Pt at 3.20 to 3.42 Å and 6 Sr at 3.74 to 3.95 Å", "Sr3": "6 Pt at 3.10 to 3.38 Å, 2 Ge at 3.53 Å and 6 Sr at 3.77 to 4.03 Å", "Pt1": "3 Ge (2 at 2.51 and 1 at 2.61 Å), 1 Pt at 3.19 Å and 6 Sr at 3.23 to 3.42 Å", "Pt2": "2 Pt at 2.72 and 2.74 Å (116° apart) and 7 Sr at 3.16 to 3.23 Å", "Pt3": "1 Ge at 2.49 Å, 1 Pt at 2.72 Å (Ge–Pt–Pt 125°) and 7 Sr at 3.10 to 3.42 Å", "Ge": "4 Pt (1 at 2.49, 2 at 2.51 and 1 at 2.61 Å) and 6 Sr at 3.19 to 3.53 Å"}, "shortest_distances_of_other_pairs_Å": {"Ge–Ge": 3.62}, "lowest_mixture_of_other_formulas": [{"formula": "SrPt", "space_group": "P6_3/mmc", "share_of_atoms": 0.571, "formation_energy_eV_per_atom": -0.902, "structure_is_by_analogy": true}, {"formula": "SrPtGe", "space_group": "P2_13", "share_of_atoms": 0.429, "formation_energy_eV_per_atom": -0.996, "structure_is_from": "the Materials Project"}], "energy_above_that_mixture_meV_per_atom": 68}, "notes_on_the_results": {"notes": ["No lower state came from starting with parallel or opposed spins."]}, "run_times": {"relaxation_and_ground_state": ["The learned potential PET-MAD, first guess at the structure, which DFT may not use (14 atoms): 10 s on 4 vCPUs (AMD EPYC).", "Our DFT code, r²SCAN single point (14 atoms, 36 k-points, spin-polarised): 49 s on 4 vCPUs (Intel Xeon).", "Our DFT code, r²SCAN single point, 11 runs: from 6 s (14 atoms, 120 k-points, light settings) to 47 s (28 atoms, 60 k-points, spin-polarised, light settings) on 16 vCPUs, summing to 3.8 min.", "Our DFT code, r²SCAN relaxation (14 atoms, 120 k-points, 5 steps): 15 s on 16 vCPUs (AMD EPYC).", "Our DFT code, r²SCAN single point with band energies (14 atoms, 144 k-points, bands at 232 k-points): 27 s on 16 vCPUs (AMD EPYC).", "Our DFT code, r²SCAN single point with density of states (14 atoms, 64 k-points, 512-point k-mesh for the density of states): 12 s on 16 vCPUs (AMD EPYC).", "Our DFT code, r²SCAN+SOC single point with density of states (14 atoms, 64 k-points, 512-point k-mesh for the density of states): 2.2 min on 16 vCPUs (Intel Xeon).", "Together these used 1.9 vCPU-hours."]}}